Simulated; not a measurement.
{"formula": "SrCaZn", "space_group": "P4/nmm", "property": "optical response and colour of a metal", "method": {"name": "r²SCAN", "program": "dft", "known_error": "In our tests on 21 metals, its reflectance near 633 nm missed the measured one by 4 percentage points in the median, but by 19 to 28 in copper, TiN and AuAl₂, and in an earlier test by 38 in VN."}, "notes": ["The spectrum is that of independent particles, without local fields or spin–orbit coupling. The free electrons' damping isn't calculated, but taken as 0.1 eV. The transitions between bands are smeared by 0.1 eV, and their lifetimes, which would smooth peaks and dips, are left out.", "A reflectance is a flat surface's at normal incidence, and the colour is that of its mirror reflection in daylight. They and ε are means over polarisations. The film is free-standing and has that mean ε, and the sunlight is AM1.5G. The sphere is far smaller than the wavelength, and a value for a range is a mean over photon energy.", "Local fields would change ε most for light polarised perpendicular to its layers.", "The lowest plasmon is taken as the first energy at which ε₁ rises through zero with an ε₂ under 2, or under 5 if that zero is sharp. The strongest peak of energy loss can lie far higher. Over 8 eV ε₁ often grazes zero, so the plasmon can be many eV wide, and another zero could have counted. Its energy hasn't been tested against measurement."], "structure": {"origin_choice": 2, "cell": {"a": 3.841, "c": 13.695}, "sites": [["Sr", "2c", 0.25, 0.25, 0.1288], ["Ca", "2c", 0.25, 0.25, 0.3935], ["Zn", "2c", 0.25, 0.25, 0.7272]], "relaxed_in": "r²SCAN", "starting_structure": "a calculated one from the Open Quantum Materials Database"}, "values": {"unscreened_plasma_energy_of_free_electrons_eV": 3.98, "least_unscreened_plasma_energy_over_polarisations_eV": 3.67, "polarisation_of_plasmon_and_onset": "across c", "lowest_plasmon_eV": 9.56, "interband_onset_eV": null, "reflectance_percent": {"450 nm": 49, "550 nm": 72, "633 nm": 75, "650 nm": 73}, "permittivity_at_633_nm": {"ε1": -11, "ε2": 7.2}, "interband_ε2": {"0.5 eV": 59, "0.75 eV": 28, "1 eV": 18, "1.25 eV": 17, "1.5 eV": 16, "2 eV": 6.2, "3 eV": 3.1, "5 eV": 3.7}, "plasmonic_quality_−ε1/ε2_at_633_nm": 1.5, "colour_CIELAB": {"L*": 88, "a*": -4, "b*": 19, "C*": 20}, "sunlight_absorbed_by_an_opaque_piece_percent": 32, "daylight_through_a_10_nm_film_percent": 56, "width_of_hyperbolic_range_eV": 0.0, "absorption_of_a_small_sphere_in_water_um2_per_um3": {"400 to 700 nm": 54, "700 to 1350 nm": 6.5}, "mean_interband_ε2_from_800_to_2500_nm": 25}, "ground_state": {"method": "r²SCAN", "program": "dft", "energy_above_hull_meV_per_atom": 27, "magnetic_order": "none"}, "notes_on_the_results": {"notes": ["The free electrons' plasma energy is 3.98 eV (4.1 across c and 3.7 along c). The plasmon is given for light polarised across c, where the crystal conducts best. With the transitions between bands, the lowest plasmon lies at 9.56 eV, where that polarisation's ε₁ rises through zero and ε₂, with the free electrons' part, is 0.44.", "Up to 8 eV, the mean ε₂ of the transitions between bands has a local peak of 3.8 at 4.2 eV. For light polarised across c, the ε₂ of the transitions between bands is already over 1 at 0.3 eV, the lowest energy that is looked at, so no onset is given. A clear window, in which it stays under 1 just above the plasmon, is looked for only where the plasmon lies under 5 eV.", "At 633 nm, depending on the polarisation, it reflects 75% across c and 73% along c, a contrast of 2 points.", "Between 0.5 and 5 eV, a small sphere of it in water absorbs with its most prominent peak at 2.54 eV, where its cross-section for each volume is 88 μm² per μm³ and ε is −4.1 + 3.0i for the polarisation that absorbs most. The sphere's plasmon needs ε₁ near −3.5 and a small ε₂.", "From 3.94 eV to 4.39 eV, ε₁ is negative for one polarisation and positive for another, and that is the widest of several such stretches. But to count as hyperbolic it has to be larger in size than ε₂ in both, and no such range is 0.05 eV wide. Within that stretch it comes nearest at 4.24 eV, where ε is −1.1 + 3.9i across c and 0.72 + 3.7i along c."]}, "run_times": {"this_property": ["r²SCAN single point with independent-particle optics (6 atoms, 288 k-points, 109 bands, k·p interpolation between the k-points): 46 s on 4 vCPUs (AMD EPYC)."]}}